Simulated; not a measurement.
{"series": "A molecule breaks one of a surface atom's bonds (the etchant: HF; the proton's relay: none; the surface: Si(100)-(2×1), with one F on each dimer atom; the site: 1; the atom's end groups: F; the atom's bonds to the solid: 3; the dopant: As; the kind of bond: one to the solid)", "what_changes": "the bond", "about": "These values are gathered from the members' own records, and the series may have further members that aren't given here. A pair of members is compared in the methods that have both. The methods disagree on it if two put it in opposite orders, each by more than any stated margin, and it's otherwise too close to tell if one is within that margin. Signs are counted likewise. A percentage is null where the mean size is within the margin. Agreement between methods doesn't show that they're right.", "quantities": [{"quantity": "the barrier from the lowest earlier minimum on the surface to the saddle, in eV", "methods_and_checks": ["Plane-wave PAW DFT on slabs in VASP 6.6.1, with no zero-point terms. A learned potential proposed the structures, r²SCAN+rVV10 converged them, and any other method is a single point on those. Where 17 saddles from the same search were set against experiments, mostly for small molecules on silicon and metals, r²SCAN+rVV10's energy from the gas was off by 0.38 eV on average (70% of their mean size), and too low in 16. Against seven measured activation energies of eliminations from silanes, halodisilanes and germanes in the gas, r²SCAN+rVV10 with zero-point terms was off by 0.18 eV on average (8%), and missed our mark on the changes between like reactions (0.28 eV off, or about 100% of their mean size). On those molecules ωB97M-V (7%) and CCSD(T) (5%) met our marks. The highest step of one atom's removal didn't predict the measured activation energies of eight whole etches of Si and SiO₂, and missed our mark. Three of those, all by halogens or their atoms, had a stage for which no path to a stable product was found, and the other five were off by 0.8 eV on average (about 80%). These checks, and any counts of repeated searches, are from calculations in our DFT code, another code. The quickest 26 of 28 steps that were searched afresh in both codes had the same sort of outcome, though in one a search found only a part of the path. Their r²SCAN+rVV10 barriers and other energies differed by a mean 0.018 eV (under 2%), and by at most 0.05 eV but for two reaction energies (0.13 and 0.28 eV), whose searches probably found different products. The other 2 weren't compared. RPBE has no dispersion term, so can put a state that dispersion binds, as it does a large adsorbed molecule, far too high. The methods' agreement is therefore also counted without it."], "members": [{"member": "to *Si (a back bond)", "note": "Its own record lists a doubt.", "r²SCAN+rVV10": 1.62, "HSE06-D3(BJ)": 1.76, "rev-vdW-DF2": 1.54, "RPBE": 1.58}, {"member": "to *SiF (a dimer bond)", "note": "Its own record lists a doubt.", "r²SCAN+rVV10": 1.58, "HSE06-D3(BJ)": 1.64, "rev-vdW-DF2": 1.49, "RPBE": 1.54}], "agreement": {"margin": 0.03, "all methods but RPBE": {"on_each_member's_sign": {"agree": 2, "disagree": 0}, "on_each_pair's_order": {"agree": 1, "disagree": 0}}, "all methods": {"on_each_member's_sign": {"agree": 2, "disagree": 0}, "on_each_pair's_order": {"agree": 1, "disagree": 0}}, "HSE06-D3(BJ) against r²SCAN+rVV10": {"on_each_member's_sign": {"agree": 2, "disagree": 0}, "on_each_pair's_order": {"agree": 1, "disagree": 0}, "mean_difference": 0.1, "mean_absolute_difference_as_percent_of_the_mean_size": 6.2, "mean_absolute_difference_in_changes_between_members_as_percent_of_their_mean_size": 200.0}, "rev-vdW-DF2 against r²SCAN+rVV10": {"on_each_member's_sign": {"agree": 2, "disagree": 0}, "on_each_pair's_order": {"agree": 1, "disagree": 0}, "mean_difference": -0.085, "mean_absolute_difference_as_percent_of_the_mean_size": 5.3, "mean_absolute_difference_in_changes_between_members_as_percent_of_their_mean_size": 25.0}, "RPBE against r²SCAN+rVV10": {"on_each_member's_sign": {"agree": 2, "disagree": 0}, "on_each_pair's_order": {"agree": 1, "disagree": 0}, "mean_difference": -0.04, "mean_absolute_difference_as_percent_of_the_mean_size": 2.5, "mean_absolute_difference_in_changes_between_members_as_percent_of_their_mean_size": 0.0}}}, {"quantity": "the largest rise on the whole way from the reactants to the products, any desorption included, in eV", "methods_and_checks": ["Plane-wave PAW DFT on slabs in VASP 6.6.1, with no zero-point terms. A learned potential proposed the structures, r²SCAN+rVV10 converged them, and any other method is a single point on those. Where 17 saddles from the same search were set against experiments, mostly for small molecules on silicon and metals, r²SCAN+rVV10's energy from the gas was off by 0.38 eV on average (70% of their mean size), and too low in 16. Against seven measured activation energies of eliminations from silanes, halodisilanes and germanes in the gas, r²SCAN+rVV10 with zero-point terms was off by 0.18 eV on average (8%), and missed our mark on the changes between like reactions (0.28 eV off, or about 100% of their mean size). On those molecules ωB97M-V (7%) and CCSD(T) (5%) met our marks. The highest step of one atom's removal didn't predict the measured activation energies of eight whole etches of Si and SiO₂, and missed our mark. Three of those, all by halogens or their atoms, had a stage for which no path to a stable product was found, and the other five were off by 0.8 eV on average (about 80%). These checks, and any counts of repeated searches, are from calculations in our DFT code, another code. The quickest 26 of 28 steps that were searched afresh in both codes had the same sort of outcome, though in one a search found only a part of the path. Their r²SCAN+rVV10 barriers and other energies differed by a mean 0.018 eV (under 2%), and by at most 0.05 eV but for two reaction energies (0.13 and 0.28 eV), whose searches probably found different products. The other 2 weren't compared. RPBE has no dispersion term, so can put a state that dispersion binds, as it does a large adsorbed molecule, far too high. The methods' agreement is therefore also counted without it."], "members": [{"member": "to *Si (a back bond)", "note": "Its own record lists a doubt.", "r²SCAN+rVV10": 1.62, "HSE06-D3(BJ)": 1.76, "rev-vdW-DF2": 1.54, "RPBE": 1.58}, {"member": "to *SiF (a dimer bond)", "note": "Its own record lists a doubt.", "r²SCAN+rVV10": 1.58, "HSE06-D3(BJ)": 1.64, "rev-vdW-DF2": 1.49, "RPBE": 1.54}], "agreement": {"margin": 0.03, "all methods but RPBE": {"on_each_member's_sign": {"agree": 2, "disagree": 0}, "on_each_pair's_order": {"agree": 1, "disagree": 0}}, "all methods": {"on_each_member's_sign": {"agree": 2, "disagree": 0}, "on_each_pair's_order": {"agree": 1, "disagree": 0}}, "HSE06-D3(BJ) against r²SCAN+rVV10": {"on_each_member's_sign": {"agree": 2, "disagree": 0}, "on_each_pair's_order": {"agree": 1, "disagree": 0}, "mean_difference": 0.1, "mean_absolute_difference_as_percent_of_the_mean_size": 6.2, "mean_absolute_difference_in_changes_between_members_as_percent_of_their_mean_size": 200.0}, "rev-vdW-DF2 against r²SCAN+rVV10": {"on_each_member's_sign": {"agree": 2, "disagree": 0}, "on_each_pair's_order": {"agree": 1, "disagree": 0}, "mean_difference": -0.085, "mean_absolute_difference_as_percent_of_the_mean_size": 5.3, "mean_absolute_difference_in_changes_between_members_as_percent_of_their_mean_size": 25.0}, "RPBE against r²SCAN+rVV10": {"on_each_member's_sign": {"agree": 2, "disagree": 0}, "on_each_pair's_order": {"agree": 1, "disagree": 0}, "mean_difference": -0.04, "mean_absolute_difference_as_percent_of_the_mean_size": 2.5, "mean_absolute_difference_in_changes_between_members_as_percent_of_their_mean_size": 0.0}}}, {"quantity": "the saddle's energy from the gas, in eV", "methods_and_checks": ["Plane-wave PAW DFT on slabs in VASP 6.6.1, with no zero-point terms. A learned potential proposed the structures, r²SCAN+rVV10 converged them, and any other method is a single point on those. Where 17 saddles from the same search were set against experiments, mostly for small molecules on silicon and metals, r²SCAN+rVV10's energy from the gas was off by 0.38 eV on average (70% of their mean size), and too low in 16. Against seven measured activation energies of eliminations from silanes, halodisilanes and germanes in the gas, r²SCAN+rVV10 with zero-point terms was off by 0.18 eV on average (8%), and missed our mark on the changes between like reactions (0.28 eV off, or about 100% of their mean size). On those molecules ωB97M-V (7%) and CCSD(T) (5%) met our marks. The highest step of one atom's removal didn't predict the measured activation energies of eight whole etches of Si and SiO₂, and missed our mark. Three of those, all by halogens or their atoms, had a stage for which no path to a stable product was found, and the other five were off by 0.8 eV on average (about 80%). These checks, and any counts of repeated searches, are from calculations in our DFT code, another code. The quickest 26 of 28 steps that were searched afresh in both codes had the same sort of outcome, though in one a search found only a part of the path. Their r²SCAN+rVV10 barriers and other energies differed by a mean 0.018 eV (under 2%), and by at most 0.05 eV but for two reaction energies (0.13 and 0.28 eV), whose searches probably found different products. The other 2 weren't compared. RPBE has no dispersion term, so can put a state that dispersion binds, as it does a large adsorbed molecule, far too high. The methods' agreement is therefore also counted without it."], "members": [{"member": "to *Si (a back bond)", "note": "Its own record lists a doubt.", "r²SCAN+rVV10": 1.17, "HSE06-D3(BJ)": 1.42, "rev-vdW-DF2": 1.17, "RPBE": 1.56}, {"member": "to *SiF (a dimer bond)", "note": "Its own record lists a doubt.", "r²SCAN+rVV10": 1.15, "HSE06-D3(BJ)": 1.32, "rev-vdW-DF2": 1.13, "RPBE": 1.54}], "agreement": {"margin": 0.03, "all methods but RPBE": {"on_each_member's_sign": {"agree": 2, "disagree": 0}, "on_each_pair's_order": {"agree": 0, "disagree": 0, "too_close_to_tell": 1}}, "all methods": {"on_each_member's_sign": {"agree": 2, "disagree": 0}, "on_each_pair's_order": {"agree": 0, "disagree": 0, "too_close_to_tell": 1}}, "HSE06-D3(BJ) against r²SCAN+rVV10": {"on_each_member's_sign": {"agree": 2, "disagree": 0}, "on_each_pair's_order": {"agree": 0, "disagree": 0, "too_close_to_tell": 1}, "mean_difference": 0.21, "mean_absolute_difference_as_percent_of_the_mean_size": 18.1, "mean_absolute_difference_in_changes_between_members_as_percent_of_their_mean_size": null}, "rev-vdW-DF2 against r²SCAN+rVV10": {"on_each_member's_sign": {"agree": 2, "disagree": 0}, "on_each_pair's_order": {"agree": 0, "disagree": 0, "too_close_to_tell": 1}, "mean_difference": -0.01, "mean_absolute_difference_as_percent_of_the_mean_size": 0.9, "mean_absolute_difference_in_changes_between_members_as_percent_of_their_mean_size": null}, "RPBE against r²SCAN+rVV10": {"on_each_member's_sign": {"agree": 2, "disagree": 0}, "on_each_pair's_order": {"agree": 0, "disagree": 0, "too_close_to_tell": 1}, "mean_difference": 0.39, "mean_absolute_difference_as_percent_of_the_mean_size": 33.6, "mean_absolute_difference_in_changes_between_members_as_percent_of_their_mean_size": null}}}, {"quantity": "the adsorption energy, in eV", "methods_and_checks": ["Plane-wave PAW DFT on slabs in VASP 6.6.1, with no zero-point terms. A learned potential proposed the structures, r²SCAN+rVV10 converged them, and any other method is a single point on those. Where 17 saddles from the same search were set against experiments, mostly for small molecules on silicon and metals, r²SCAN+rVV10's energy from the gas was off by 0.38 eV on average (70% of their mean size), and too low in 16. Against seven measured activation energies of eliminations from silanes, halodisilanes and germanes in the gas, r²SCAN+rVV10 with zero-point terms was off by 0.18 eV on average (8%), and missed our mark on the changes between like reactions (0.28 eV off, or about 100% of their mean size). On those molecules ωB97M-V (7%) and CCSD(T) (5%) met our marks. The highest step of one atom's removal didn't predict the measured activation energies of eight whole etches of Si and SiO₂, and missed our mark. Three of those, all by halogens or their atoms, had a stage for which no path to a stable product was found, and the other five were off by 0.8 eV on average (about 80%). These checks, and any counts of repeated searches, are from calculations in our DFT code, another code. The quickest 26 of 28 steps that were searched afresh in both codes had the same sort of outcome, though in one a search found only a part of the path. Their r²SCAN+rVV10 barriers and other energies differed by a mean 0.018 eV (under 2%), and by at most 0.05 eV but for two reaction energies (0.13 and 0.28 eV), whose searches probably found different products. The other 2 weren't compared. RPBE has no dispersion term, so can put a state that dispersion binds, as it does a large adsorbed molecule, far too high. The methods' agreement is therefore also counted without it."], "members": [{"member": "to *Si (a back bond)", "note": "Its own record lists a doubt.", "r²SCAN+rVV10": -0.45, "HSE06-D3(BJ)": -0.34, "rev-vdW-DF2": -0.38, "RPBE": -0.02}, {"member": "to *SiF (a dimer bond)", "note": "Its own record lists a doubt.", "r²SCAN+rVV10": -0.43, "HSE06-D3(BJ)": -0.32, "rev-vdW-DF2": -0.36, "RPBE": -0.01}], "agreement": {"margin": 0.03, "all methods but RPBE": {"on_each_member's_sign": {"agree": 2, "disagree": 0}, "on_each_pair's_order": {"agree": 0, "disagree": 0, "too_close_to_tell": 1}}, "all methods": {"on_each_member's_sign": {"agree": 0, "disagree": 0, "too_close_to_tell": 2}, "on_each_pair's_order": {"agree": 0, "disagree": 0, "too_close_to_tell": 1}}, "HSE06-D3(BJ) against r²SCAN+rVV10": {"on_each_member's_sign": {"agree": 2, "disagree": 0}, "on_each_pair's_order": {"agree": 0, "disagree": 0, "too_close_to_tell": 1}, "mean_difference": 0.11, "mean_absolute_difference_as_percent_of_the_mean_size": 25.0, "mean_absolute_difference_in_changes_between_members_as_percent_of_their_mean_size": null}, "rev-vdW-DF2 against r²SCAN+rVV10": {"on_each_member's_sign": {"agree": 2, "disagree": 0}, "on_each_pair's_order": {"agree": 0, "disagree": 0, "too_close_to_tell": 1}, "mean_difference": 0.07, "mean_absolute_difference_as_percent_of_the_mean_size": 15.9, "mean_absolute_difference_in_changes_between_members_as_percent_of_their_mean_size": null}, "RPBE against r²SCAN+rVV10": {"on_each_member's_sign": {"agree": 0, "disagree": 0, "too_close_to_tell": 2}, "on_each_pair's_order": {"agree": 0, "disagree": 0, "too_close_to_tell": 1}, "mean_difference": 0.425, "mean_absolute_difference_as_percent_of_the_mean_size": 96.6, "mean_absolute_difference_in_changes_between_members_as_percent_of_their_mean_size": null}}}, {"quantity": "the reaction energy, in eV", "methods_and_checks": ["Plane-wave PAW DFT on slabs in VASP 6.6.1, with no zero-point terms. A learned potential proposed the structures, r²SCAN+rVV10 converged them, and any other method is a single point on those. Where 17 saddles from the same search were set against experiments, mostly for small molecules on silicon and metals, r²SCAN+rVV10's energy from the gas was off by 0.38 eV on average (70% of their mean size), and too low in 16. Against seven measured activation energies of eliminations from silanes, halodisilanes and germanes in the gas, r²SCAN+rVV10 with zero-point terms was off by 0.18 eV on average (8%), and missed our mark on the changes between like reactions (0.28 eV off, or about 100% of their mean size). On those molecules ωB97M-V (7%) and CCSD(T) (5%) met our marks. The highest step of one atom's removal didn't predict the measured activation energies of eight whole etches of Si and SiO₂, and missed our mark. Three of those, all by halogens or their atoms, had a stage for which no path to a stable product was found, and the other five were off by 0.8 eV on average (about 80%). These checks, and any counts of repeated searches, are from calculations in our DFT code, another code. The quickest 26 of 28 steps that were searched afresh in both codes had the same sort of outcome, though in one a search found only a part of the path. Their r²SCAN+rVV10 barriers and other energies differed by a mean 0.018 eV (under 2%), and by at most 0.05 eV but for two reaction energies (0.13 and 0.28 eV), whose searches probably found different products. The other 2 weren't compared. RPBE has no dispersion term, so can put a state that dispersion binds, as it does a large adsorbed molecule, far too high. The methods' agreement is therefore also counted without it."], "members": [{"member": "to *Si (a back bond)", "note": "Its own record lists a doubt.", "r²SCAN+rVV10": -0.77, "HSE06-D3(BJ)": -0.51, "rev-vdW-DF2": -0.61, "RPBE": -0.21}, {"member": "to *SiF (a dimer bond)", "note": "Its own record lists a doubt.", "r²SCAN+rVV10": -1.57, "HSE06-D3(BJ)": -1.28, "rev-vdW-DF2": -1.34, "RPBE": -0.81}], "agreement": {"margin": 0.03, "all methods but RPBE": {"on_each_member's_sign": {"agree": 2, "disagree": 0}, "on_each_pair's_order": {"agree": 1, "disagree": 0}}, "all methods": {"on_each_member's_sign": {"agree": 2, "disagree": 0}, "on_each_pair's_order": {"agree": 1, "disagree": 0}}, "HSE06-D3(BJ) against r²SCAN+rVV10": {"on_each_member's_sign": {"agree": 2, "disagree": 0}, "on_each_pair's_order": {"agree": 1, "disagree": 0}, "mean_difference": 0.275, "mean_absolute_difference_as_percent_of_the_mean_size": 23.5, "mean_absolute_difference_in_changes_between_members_as_percent_of_their_mean_size": 3.8}, "rev-vdW-DF2 against r²SCAN+rVV10": {"on_each_member's_sign": {"agree": 2, "disagree": 0}, "on_each_pair's_order": {"agree": 1, "disagree": 0}, "mean_difference": 0.195, "mean_absolute_difference_as_percent_of_the_mean_size": 16.7, "mean_absolute_difference_in_changes_between_members_as_percent_of_their_mean_size": 8.7}, "RPBE against r²SCAN+rVV10": {"on_each_member's_sign": {"agree": 2, "disagree": 0}, "on_each_pair's_order": {"agree": 1, "disagree": 0}, "mean_difference": 0.66, "mean_absolute_difference_as_percent_of_the_mean_size": 56.4, "mean_absolute_difference_in_changes_between_members_as_percent_of_their_mean_size": 25.0}}}]}